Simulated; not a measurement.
{"formula": "Ba2H3Br", "space_group": "P-3m1", "property": "core-level binding energy in X-ray photoemission", "of": {"line": "Br 3d5/2"}, "method": {"name": "HSE06 without the valence electrons' spin–orbit coupling, with a core electron taken out of one atom in a supercell of 48 atoms, and the valence electrons relaxed (ΔSCF)", "program": "dft", "known_error": "In our tests without moments, this calculation in HSE06 put 15 measured lines of elements past Ti too low by 0.4 to 2.8 eV, so only differences between one element's crystals should be set against measurements."}, "notes": ["The hole leaves the supercell charged. The DFT code adds 0.43 eV for its periodic images, with the electrons' permittivity of 3.7 to 4.1 that it gives in r²SCAN.", "Counted from the valence band's top, an energy tells as much of that top as of the atom's charge, and a spectrum that is counted from the Fermi level would lie higher.", "The energies are the calculation's own, with no measured line to set their scale. In the supercell, the DFT code's search for a lower state of the electrons was off. Satellites, vibrations and surfaces are left out.", "The remaining notes are on the crystal's structure and ground state.", "The gap in r²SCAN is typically 20 to 30% too narrow, by our tests."], "values": {"binding_energy_from_the_valence_band_top_eV": 68.64, "counted_from": "the valence band's top"}, "structure": {"cell": {"a": 4.457, "c": 7.623}, "sites": [["Ba", "2d", "1/3", "2/3", 0.1967], ["H", "1a", 0, 0, 0], ["H", "2d", "1/3", "2/3", 0.8481], ["Br", "1b", 0, 0, 0.5]], "relaxed_in": "r²SCAN", "starting_structure": "a measured one from the Crystallography Open Database"}, "ground_state": {"method": "r²SCAN", "program": "dft", "energy_above_hull_meV_per_atom": 0, "magnetic_order": "none"}, "notes_on_the_results": {"notes": ["The same calculation in plain r²SCAN gives 70.07 eV. Part of that difference is the core's own, and alike in all of the element's crystals."]}, "run_times": {"this_property": ["HSE06 single point (6 atoms, 72 k-points): 6 s on 16 vCPUs (AMD EPYC).", "r²SCAN DFPT permittivity and Born charges with their ground state (6 atoms, 196 k-points, further k-points of its own for the field's response): 13 s on 16 vCPUs (AMD EPYC).", "pydefect, image-charge correction: 2 s on 4 vCPUs (AMD EPYC).", "HSE06 ΔSCF core-level binding energy from a ground state and a spin-polarised core-hole run (48 atoms, 9 k-points): 9.8 min on 16 vCPUs (AMD EPYC).", "r²SCAN single point (6 atoms, 72 k-points): 6 s on 4 vCPUs (AMD EPYC).", "r²SCAN ΔSCF core-level binding energy from a ground state and a spin-polarised core-hole run (48 atoms, 9 k-points): 30 s on 16 vCPUs (AMD EPYC).", "Together these used 2.8 vCPU-hours."]}}